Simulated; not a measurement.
{"formula": "Cs2SrPuCl6", "space_group": "Pmmn", "property": "magnetic ground state among collinear orders", "method": {"name": "r²SCAN+U (U = 1 eV on Pu)", "program": "dft", "known_error": "Our tests don't give its error for the magnetic order of a compound of Np or Pu, and it can choose the wrong order, or give one to a crystal that really has none."}, "notes": ["The moments are spins alone, and a site's is that within a sphere whose radius is about 0.4 of its atom's shortest bond.", "The values with spin–orbit coupling rest on a further run, with no atom moved and the spins started along c. All the others leave it out. A small change in an actinide's spin doesn't show that the coupling matters little.", "In our tests, r²SCAN+U put plutonium's dihalides, Pu₂Cl₅ and Pu₂Br₅ 40 to 110 meV per atom below mixtures of the metal and the trihalide. That is doubtful, since a study of the phase diagram of Pu and PuCl₃ found no lower chloride (Los Alamos report LADC-5728).", "The moments on plutonium are the spins alone, without the orbital moment, which opposes the spin and is usually as large or larger. The real moments on plutonium, and their order, may be quite different, or they may vanish. With five 5f electrons plutonium's real moment is about 1 μB at most, and with six it is zero, so a larger spin here doesn't mean a larger real moment.", "The ground state's two gaps alone don't show whether spin–orbit coupling has inverted the bands.", "With spin–orbit coupling a gap in r²SCAN+U is usually too narrow, unless the bands are inverted, so it needn't be nearer the real one than the gap without."], "caution": "Some of these results are doubtful; see the notes after them.", "structure": {"origin_choice": 2, "cell": {"a": 7.988, "b": 11.33, "c": 8.059}, "sites": [["Cs", "4e", 0.25, -0.0086, 0.2324], ["Sr", "2a", 0.25, 0.25, 0.7556], ["Pu", "2b", 0.25, 0.75, 0.7414], ["Cl", "4e", 0.25, 0.5002, 0.7679], ["Cl", "4f", 0.5002, 0.25, 0.0065], ["Cl", "4f", 0.507, 0.25, 0.5134]], "relaxed_in": "r²SCAN+U (U = 1 eV on Pu)", "starting_structure": "a calculated one from the Alexandria database"}, "values": {"magnetic_order": "ferromagnetic", "kind_of_order_is_decided_in_this_method": false, "net_moment_μB_per_formula_unit": 6.0, "magnetisation_T": 0.19, "site_moments_μB": {"Pu": 5.46}, "with_spin_orbit": {"sizes_of_spin_moments_μB": {"Pu": 5.3}, "net_spin_moment_μB_per_formula_unit": 5.87}, "without_it_on_the_same_k_points": {"sizes_of_spin_moments_μB": {"Pu": 5.46}, "net_spin_moment_μB_per_formula_unit": 6.0}, "list_of_orders": [{"order": "parallel spins", "energy_meV_per_magnetic_atom": 0}, {"order": "spins opposed in all of the Pu–Pu pairs at 7.95 Å and all at 8.06 Å", "energy_meV_per_magnetic_atom": 0.3}, {"order": "spins opposed in half of the Pu–Pu pairs at 7.95 Å and none at 8.06 Å", "energy_meV_per_magnetic_atom": 0.4}, {"order": "spins opposed in all of the Pu–Pu pairs at 7.95 Å and none at 8.06 Å", "energy_meV_per_magnetic_atom": 0.4}]}, "ground_state": {"method": "r²SCAN+U", "program": "dft", "energy_above_hull_meV_per_atom": 17}, "notes_on_the_results": {"notes": ["By their coarse meshes of k-points, the list's energies can be several meV off.", "The lowest calculated mixture of competing phases rests on the fitted energy of Pu, with which that metal's compounds can be off by 1 eV for each of its atoms. Alloys and other metal-rich compounds of Pu are left out in r²SCAN+U, and one of them might lower the mixture.", "The magnetic order is undecided, since the lowest states are too close to rank with confidence. One of them has opposed spins and no net moment, and the values are for another. The spins lie 7.9 Å or more apart and hardly couple, so they would be paramagnetic at all but the lowest temperatures.", "This is the lowest state found from six collinear starts. The list's distances and energies, per Pu, are from rougher runs with fewer k-points, on the structure relaxed from parallel spins. With the full k-points, and relaxed only where that promised a gain, the best other state of short period (spins opposed in all of the pairs at 7.95 Å and none at 8.06 Å) lies 0.4 meV per Pu higher. An order that turns over less often, as with two layers up and two down, or unevenly, as with one spin in four, lies closer to parallel spins, at +0.3 meV per Pu with the full k-points, but isn't counted as the best other state. At least one more order whose period is longer than the shortest in its direction lies closer too, and isn't counted either. The gap depends on the order: in r²SCAN+U and on the same k-points, another state, with opposed spins and no net moment, has a gap that is 0.06 eV wider. The list leaves out further states, from +0.5 up.", "The electrons with a U may settle in several states, and this is the lowest that a search found in this cell. A run that starts from free atoms' orbitals, with high parallel spins, ends instead in another insulating state. That lies 4 meV per atom above the lowest state that a search of the orbitals finds, with both on a starting guess that a learned potential had relaxed and DFT hadn't."]}}